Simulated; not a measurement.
{"formula": "SrTiSiO5", "space_group": "C2/c", "property": "point defect", "of": {"defect": "Nb on Ti's site"}, "method": {"name": "HSE06 supercell at one k-point, with the atoms held where r²SCAN left them after a search in PBEsol, and corrected for its size", "program": "VASP 6.6.1, with our DFT code for the band gap and the permittivities, and pydefect 0.10.1 for the correction"}, "notes": ["Only the nearest neighbours are listed, so longer bonds may be left out.", "In such a compound of Ti, HSE06's gap may be too wide as well as too narrow, and the levels' depths err with it.", "The remaining notes are on the crystal's structure and ground state.", "In a wide-gap oxide of Ti, V, Nb, Ta, Mo or W, the gap in r²SCAN is typically 0 to 15% below the measured edge of absorption, by our tests."], "caution": "Some of these results are doubtful; see the notes after them.", "values": {"host_band_gap_eV": 4.52, "stable_charges": [1, 0], "further_charges_may_be_stable": true, "transition_levels": [{"charges": "+1/0", "above_valence_band_eV": 3.79, "below_conduction_band_eV": 0.73}]}, "structure": {"cell": {"a": 6.701, "b": 8.917, "c": 7.115, "beta": 113.64}, "sites": [["Sr", "4e", 0, 0.3314, 0.25], ["Ti", "4a", 0, 0, 0], ["Si", "4e", 0, 0.6858, 0.25], ["O", "4e", 0, 0.0611, 0.25], ["O", "8f", 0.0929, 0.2091, 0.6133], ["O", "8f", 0.1892, 0.4262, 0.9047]], "relaxed_in": "r²SCAN", "starting_structure": "a calculated one from the Alexandria database"}, "ground_state": {"method": "r²SCAN", "program": "our DFT code", "energy_above_hull_meV_per_atom": 4, "magnetic_order": "none"}, "notes_on_the_results": {"notes": ["Charges from +1 to −1 were calculated, in a supercell of 80 atoms whose images lie 10.0 Å apart. There, at one mean-value k-point, away from Γ, VASP relaxed ten defect structures with PBEsol, and then, with r²SCAN, the best at each charge that the defect held. A relaxation stops, often at its first step in the second functional, once it is predicted to gain under 4 meV more in the first or 8 meV in the second, and that gain is counted. One that runs out of steps may have up to 50 meV left. The size correction (after Kumagai and Oba) uses a static permittivity of 15 to over 200 by axis.", "VASP then ran HSE06 on three of the defect's structures and on the perfect cell, with the atoms held. Those are the states that were stable in r²SCAN or might become so, with any other spin that lay lowest in PBEsol but that neither of the two could hold, and the hybrid hasn't tested any other charge. The valence-band top is the perfect cell's highest level, moved by r²SCAN's step from its k-point to the true top, and the gap of 4.5 eV is HSE06's by our DFT code.", "As the Fermi level rises through the gap, the defect's charge goes from +1 to 0. (+1/0) lies 3.79 eV above the valence-band top and 0.73 eV below the conduction-band bottom. No negative state was found to be stable in the gap (but no starting structure put a second electron into the first one's distortion).", "Counting from the valence-band top, the study from r²SCAN's energies, in the same gap, has (+1/0) at 3.59 eV. That study's energy at a charge of 0 isn't plain r²SCAN's, whose self-interaction tends to spread a carrier. The trapped electron's energy is taken from its orbital, as calculated in the same structure without that carrier.", "At a charge of +1, it has 6 O at 1.90 to 2.05 Å, where Ti had 6 O at 1.86 to 2.03 Å. At a charge of 0, with one unpaired electron and 87% of the atoms' spin on one Nb, it has 6 O at 1.92 to 2.14 Å, where Ti had 6 O at 1.86 to 2.03 Å.", "With self-interaction taken out, the study in r²SCAN traps an electron 0.93 eV from the conduction-band bottom, at a charge of 0. Methods can differ by half an eV or more on such a carrier, even on one structure.", "Where Nb has a partly filled d or f shell, its levels are less sure, since its structures and spins come from semilocal functionals, and a hybrid too can misplace such a shell. At a charge of −1 the extra electrons spread widely from each of the search's usual starting structures that settled in PBEsol, whose conduction band lies too low. A DX centre isn't ruled out."], "on_the_method": {"known_error": "Twenty donors' levels were 0.13 eV from measured ones on average, but the eight deeper than 0.1 eV were 0.3 off and the worst 1.2."}}, "run_times": {"this_property": ["Our DFT code, r²SCAN single point (16 atoms, 48 k-points): 9 s on 4 vCPUs (AMD EPYC).", "Our DFT code, HSE06 single point with band energies (16 atoms, 30 k-points, bands at 5 k-points): 71 s on 16 vCPUs (AMD EPYC).", "Our DFT code, r²SCAN single point with band energies (16 atoms, 120 k-points, bands at 4 k-points): 14 s on 4 vCPUs (AMD EPYC).", "Our DFT code, r²SCAN DFPT Γ-point phonons, permittivity and Born charges with their ground state (16 atoms, 48 k-points, further k-points of its own for the field's response): 31 s on 16 vCPUs (AMD EPYC).", "Our DFT code, r²SCAN DFPT Γ-point phonons with their ground state (16 atoms, 192 k-points): 63 s on 16 vCPUs (AMD EPYC).", "pydefect, finite-size charge corrections, 17 runs: 2 to 4 s each on 4 vCPUs (Intel Xeon), summing to 48 s.", "Its runs, timed or not, include those on the perfect crystal, and the semilocal search for the defect's structures."]}}